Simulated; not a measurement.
{"title": "GeH₃C₄H₉(g) → GeH₂C₄H₉* + H*, at two bonded surface atoms (bare Si and bare Si) on otherwise H-covered Si(110)", "sort": "dissociative adsorption", "process": "epitaxy on Si from the vapour, or its doping, pretreatment or contamination", "equation": "GeH₃C₄H₉(g) → GeH₂C₄H₉* + H*", "surface": "H-covered Si(110): unreconstructed. Each dangling bond bears H, except at the reacting site. The site is two bonded surface atoms (Si and Si), which are bare. What it costs to uncover a site isn't counted. In the equation, * marks a group on the surface.", "molecules": ["isobutylgermane"], "series": [{"series": "dissociative adsorption, as the reaction changes (crystal: Si; face: (110); cover of the other sites: H; at two bonded surface atoms (bare Si and bare Si))", "what_changes": "the reaction", "here": "GeH₃C₄H₉(g) → GeH₂C₄H₉* + H*"}, {"series": "dissociative adsorption, as the face changes (reaction: GeH₃C₄H₉(g) → GeH₂C₄H₉* + H*; crystal: Si; cover of the other sites: H)", "what_changes": "the face", "here": "(110), at two bonded surface atoms (bare Si and bare Si)"}, {"series": "dissociative adsorption, as the crystal changes (reaction: GeH₃C₄H₉(g) → GeH₂C₄H₉* + H*; face: (110); cover of the other sites: H; site: two bonded surface atoms)", "what_changes": "the crystal", "here": "Si, at two bonded surface atoms (bare Si and bare Si)"}], "method": {"slab": "The slab has 5 atomic layers, and was built at the bulk's r²SCAN+rVV10 lattice constants. Its lowest layer is held, as is the underside's ending of H. The top's reconstruction and cover were chosen, and weren't tested against others. For this record DFT relaxed all but the 24 held atoms of the slab's 82 (Si₆₀H₂₂), in a periodic cell of 11.53 by 10.87 Å at 90° (1.25 nm²) that is 27.5 Å high.", "dft": "Plane-wave PAW DFT in our DFT code, with a cutoff of 510 eV (around which the plane waves fade out), a 2×2 mesh of k-points shifted from Γ by 0.5 and 0.5 of a step, Gaussian smearing of 0.02 eV and a dipole correction. Each gas is one molecule in a box, at the same cutoff. Structures were converged on r²SCAN+rVV10's own forces, to 0.03 eV/Å unless a doubt says otherwise, by our optimiser, in which a learned potential only chooses the next point. Each energy is then a single point with a search for lower electronic states, magnetic ones included. The values in HSE06-D3(BJ), rev-vdW-DF2 and RPBE are such single points on r²SCAN+rVV10's structures, and not those methods' own minima or saddles. RPBE has no dispersion term, so can put a state that dispersion binds, as it does a large adsorbed molecule, far too high.", "search": "Paths were searched with the potential PET-MAD (PET-MAD-S 1.6, learned from r²SCAN without spin), with D3(BJ) added. From 2 choices of reacting atoms it relaxed 144 poses with the bonds half made, tried to climb from 17 of them to saddles, and drove the bonds from 10 other starts, and found 10 paths, repeats included. 6 of the lowest paths were then tried in DFT. The record gives one that runs downhill from the gas if there is one, and otherwise the lowest, preferring those without side reactions. Each saddle has a negative curvature in DFT, and was followed down on both sides. A lower path, or another reaction altogether, may exist. Any barrier between the gas and the path's start wasn't searched for in DFT.", "clusters": "A value “on a cluster” is the slab's in HSE06-D3(BJ), plus the named method's less HSE06-D3(BJ)'s on C4H24GeSi6, which is cut from each structure around the reacting atoms, with H on its 10 cut bonds. A gas is its own cluster. Those runs are our DFT code's, all-electron and scalar-relativistic, with the functionals in x2c-TZVPPall with added diffuse functions, and with no counterpoise correction. CCSD(T) is on restricted Hartree–Fock orbitals, with a frozen core and frozen natural orbitals, in x2c-TZVPPall, and MP2 adds the step to x2c-QZVPPall with diffuse functions, without extrapolating. Whatever the cluster leaves out, such as most of a molecule's binding by dispersion, stays the hybrid's. As a test of the cut, the change from r²SCAN+rVV10 to HSE06-D3(BJ) in the barrier differs by 0.05 eV between cluster and slab, or 10% of that value.", "zero_point_terms": "They are harmonic, from the vibrations of 15 atoms at and around the reacting bonds, with all the others held. Each is for r²SCAN+rVV10's own states, and needn't suit a method whose value is between others. None is given for a value whose free molecule isn't wholly among those atoms.", "warnings": "The optimiser's points go through the program's interface for dynamics, which can warn of a trajectory's energy whenever the search jumps to an unrelated structure. A real change of electronic state at a given structure shows against its single point, and is then listed as a doubt."}, "known_errors": ["This sort of step missed our check against measurements. Against 3 measured activation energies of hydrides' and HCl's sticking on Si(001) and Ge(001), with zero-point terms added and the lowest of our mechanisms for each, r²SCAN+rVV10 was off by 0.33 eV on average (98% of their mean size), and too low in each. On the same structures the error was 0.26 eV (77%) in HSE06-D3(BJ), 0.21 eV (62%) in rev-vdW-DF2, 0.19 eV (57%) in RPBE. An apparent activation energy of sticking is only a rough measure of the saddle's energy from the gas.", "In 94 random steps of this kind, a second search with two to four times the tries found a path more than 0.1 eV lower, or one with no barrier, in 6, where barriers averaged 1.0 eV. Six slower ones hadn't ended, and neither search can find a mechanism that wasn't among its routes.", "On our structures, mostly of non-metals, VASP's single points repeated 133 of r²SCAN+rVV10's barriers to 0.008 eV on average (1% of their mean size), and 159 reaction energies to 0.012 eV (1%). A finer k-mesh moved such values by under 0.01 eV on average (under 1%), and by 0.17 eV at most.", "Energies are electronic ones, extrapolated to no smearing, with no zero-point, thermal or entropy terms and no spin–orbit coupling. They hold for this slab and coverage, and the slab's size wasn't varied for this case."], "doubts": ["Some of these results are doubtful; see the notes after them."], "reacting_bonds": {"site_and_mechanism": "GeH₂C₄H₉ goes to a surface Si atom and H to the other", "bonds_to_form": ["Ge83–Si5", "H97–Si2"], "bonds_to_break": ["Ge83–H97"]}, "outcome": "One saddle was found on the path.", "values": [{"quantity": "barrier", "definition": "The energy of the saddle less that of the path's start.", "eV": {"r²SCAN+rVV10": 0.49, "CCSD(T) on a cluster": 0.71, "HSE06-D3(BJ)": 0.58, "rev-vdW-DF2": 0.43, "RPBE": 0.41, "ωB97M-V on a cluster": 0.8}, "agreement": "The slab's 3 methods with dispersion span 0.15 eV, or 31% of r²SCAN+rVV10's value.", "zero_point_term_to_add_eV": {"r²SCAN+rVV10": -0.1}}, {"quantity": "saddle's energy from the gas", "definition": "The energy of the saddle less that of the reactants apart. It's negative where the saddle lies below the gas's level.", "eV": {"r²SCAN+rVV10": -0.2, "CCSD(T) on a cluster": 0.06, "HSE06-D3(BJ)": -0.23, "rev-vdW-DF2": -0.22, "RPBE": 0.61, "ωB97M-V on a cluster": 0.07}, "agreement": "The slab's 3 methods with dispersion agree on the sign, and span 0.03 eV, or 15% of r²SCAN+rVV10's value. RPBE, without dispersion, has the opposite sign to r²SCAN+rVV10. CCSD(T) on a cluster has the opposite sign to r²SCAN+rVV10. ωB97M-V on a cluster has the opposite sign to r²SCAN+rVV10."}, {"quantity": "reverse barrier, with further reactions", "definition": "The energy of the saddle less that of the path's end. It isn't that of the equation as written, since other bonds have changed too (in the path's end, Si5–H98 formed, and Ge83–H98 parted).", "eV": {"r²SCAN+rVV10": 1.06, "CCSD(T) on a cluster": 1.31, "HSE06-D3(BJ)": 1.11, "rev-vdW-DF2": 0.99, "RPBE": 0.96, "ωB97M-V on a cluster": 1.37}, "agreement": "The slab's 3 methods with dispersion span 0.12 eV, or 11% of r²SCAN+rVV10's value.", "zero_point_term_to_add_eV": {"r²SCAN+rVV10": -0.09}}, {"quantity": "largest rise", "definition": "Each method's own largest rise from one state to a later one, between the reactants and the products, among the states that it calculated. In r²SCAN+rVV10 it's from the path's start to the saddle.", "eV": {"r²SCAN+rVV10": 0.49, "CCSD(T) on a cluster": 0.71, "HSE06-D3(BJ)": 0.58, "rev-vdW-DF2": 0.43, "RPBE": 0.61, "ωB97M-V on a cluster": 0.8}, "agreement": "The slab's 3 methods with dispersion span 0.15 eV, or 31% of r²SCAN+rVV10's value.", "zero_point_term_to_add_eV": {"r²SCAN+rVV10": -0.1}}, {"quantity": "adsorption energy", "definition": "The energy of the path's start less that of the reactants apart. It's negative where the gas binds, before it reacts. Only places near the reacting sites were searched.", "eV": {"r²SCAN+rVV10": -0.68, "CCSD(T) on a cluster": -0.65, "HSE06-D3(BJ)": -0.81, "rev-vdW-DF2": -0.65, "RPBE": 0.2, "ωB97M-V on a cluster": -0.72}, "agreement": "The slab's 3 methods with dispersion agree on the sign, and span 0.16 eV, or 24% of r²SCAN+rVV10's value. RPBE, without dispersion, has the opposite sign to r²SCAN+rVV10."}, {"quantity": "reaction energy, with further reactions", "definition": "The energy of the path's end less that of the reactants apart. It's negative where the step releases energy. The product is the minimum in which this path ends, and may not be the lowest. It isn't that of the equation as written, since other bonds have changed too (in the path's end, Si5–H98 formed, and Ge83–H98 parted).", "eV": {"r²SCAN+rVV10": -1.25, "CCSD(T) on a cluster": -1.25, "HSE06-D3(BJ)": -1.34, "rev-vdW-DF2": -1.21, "RPBE": -0.35, "ωB97M-V on a cluster": -1.3}, "agreement": "The slab's 3 methods with dispersion agree on the sign, and span 0.13 eV, or 10% of r²SCAN+rVV10's value. RPBE, without dispersion, has the same sign as r²SCAN+rVV10."}, {"quantity": "reaction energy to the lowest product found", "definition": "The same equation's energy, to the lowest product of a separate search over sites and conformers, which a learned potential proposed and DFT relaxed. No path to that product was calculated. This case's series take this value. Its route or site, before it relaxed: GeH₂C₄H₉ goes to a surface Si atom and H to the other. In it Si2 is bonded to H97, Si14, Si4 and Si5; Si5 is bonded to Si3, Si2, Si17 and Ge83; Ge83 is bonded to H98, H99, C84 and Si5; H97 is bonded to Si2.", "eV": {"r²SCAN+rVV10": -2.69, "HSE06-D3(BJ)": -2.81, "rev-vdW-DF2": -2.47, "RPBE": -1.64}, "agreement": "The slab's 3 methods with dispersion agree on the sign, and span 0.34 eV, or 13% of r²SCAN+rVV10's value. RPBE, without dispersion, has the same sign as r²SCAN+rVV10."}], "rate_constants": {"about": "log₁₀ of rates in s⁻¹ over one saddle at one site, by harmonic transition-state theory. Each takes its method's energies, and r²SCAN+rVV10's quantum vibrations of the atoms that the zero-point terms cover, with those under 50 cm⁻¹ raised to that. The spread is that of the methods with dispersion. It isn't the whole error, since tunnelling, other paths, anharmonic motion and the other atoms' entropy are left out. None is given where a barrier is too low for the theory, or from a molecule that the method binds by under 3kT. They haven't been checked against measurements, and aren't rates of growth or etching.", "tables": [{"of": "From the path's start over the saddle. The molecule can desorb instead, so this doesn't rank gases by how readily they react.", "rates": [{"celsius": 400, "log10_per_second": {"r²SCAN+rVV10": 9.8, "CCSD(T) on a cluster": 8.1, "HSE06-D3(BJ)": 9.1, "rev-vdW-DF2": 10.2, "RPBE": null, "ωB97M-V on a cluster": 7.4}, "spread_in_decades": 2.8}, {"celsius": 600, "log10_per_second": {"r²SCAN+rVV10": 10.5, "CCSD(T) on a cluster": 9.2, "HSE06-D3(BJ)": 10.0, "rev-vdW-DF2": 10.8, "RPBE": null, "ωB97M-V on a cluster": 8.7}, "spread_in_decades": 2.1}, {"celsius": 800, "log10_per_second": {"r²SCAN+rVV10": 10.9, "CCSD(T) on a cluster": 9.9, "HSE06-D3(BJ)": 10.5, "rev-vdW-DF2": 11.2, "RPBE": null, "ωB97M-V on a cluster": 9.5}, "spread_in_decades": 1.7}, {"celsius": 1000, "log10_per_second": {"r²SCAN+rVV10": 11.3, "CCSD(T) on a cluster": 10.4, "HSE06-D3(BJ)": 10.9, "rev-vdW-DF2": 11.5, "RPBE": null, "ωB97M-V on a cluster": 10.0}, "spread_in_decades": 1.5}]}]}, "notes": ["HSE06-D3(BJ)'s values, and those on a cluster that build on them, are less sure, since the program warned of the saddle (dispersion reference change)."], "states": {"about": "All of these are r²SCAN+rVV10's, unless a key names another method. An atom's number is its place in the cell, and a bonded neighbour is any atom within about 1.3 times the sum of the covalent radii, which at a saddle can be a mere contact. Energies count from the surface before the step, with any arriving gas far away. An imaginary wavenumber is from DFT's curvature along a direction that the optimiser's model gave, so its size is a lower limit. Stiff vibrations are the harmonic ones above 1300 cm⁻¹, of the atoms around the reacting bonds alone. Bader's charges are left out where their basins were doubtful, and on a slab with covalent bonds between like atoms, where their signs can mislead. Löwdin's are on another scale, and are too positive by the electrons that their orbitals miss, as their mean shows. A slab's gap and edges are those of the whole thin slab at its k-points, surface states and underside included, so they aren't the material's own. Those points omit Γ, so they can overstate even the slab's gap, and serve only to compare states. Where a molecule has no bound empty level, its LUMO is a state of its box. The dipole is the whole cell's, and is positive where its positive end is on top.", "in_order": [{"state": "the surface before the step", "is": "a minimum", "stiff_vibrations_per_cm": [2136, 2160], "bonded_neighbours_Å": {"Si2": "Si5 2.28, Si4 2.37, Si14 2.41", "Si5": "Si2 2.28, Si17 2.32, Si3 2.34"}, "loewdin_charges_e": {"Si2": -0.14, "Si5": 0.22, "mean of all atoms": 0.04}, "gap_eV": {"r²SCAN+rVV10": 1.0, "HSE06-D3(BJ)": 1.41}, "band_edges_from_the_vacuum_eV": {"r²SCAN+rVV10": {"highest_filled": -5.14, "lowest_empty": -4.15}, "HSE06-D3(BJ)": {"highest_filled": -5.35, "lowest_empty": -3.94}}, "dipole_e_Å": -0.07}, {"state": "the arriving gas", "is": "a molecule of GeC₄H₁₂", "lengths_Å": {"Ge83–H97": 1.53}, "stiff_vibrations_per_cm": [1446, 2127, 2136, 2138, 3015, 3064], "bonded_neighbours_Å": {"Ge83": "H99 1.53, H97 1.53, H98 1.53, C84 1.96", "H97": "Ge83 1.53"}, "loewdin_charges_e": {"Ge83": 0.52, "H97": -0.05, "mean of all atoms": 0.03}, "homo_lumo_gap_eV": {"r²SCAN+rVV10": 7.05, "HSE06-D3(BJ)": 7.29}}, {"state": "the path's start", "is": "a minimum", "energy_eV": -0.68, "lengths_Å": {"Ge83–Si5": 3.12, "H97–Si2": 3.35, "Ge83–H97": 1.52}, "stiff_vibrations_per_cm": [1431, 1668, 2106, 2137, 2149, 2173, 3005, 3063], "bonded_neighbours_Å": {"Si2": "Si5 2.32, Si4 2.38, Si14 2.38", "Si5": "H98 1.79, Si2 2.32, Si17 2.35, Si3 2.36", "Ge83": "H97 1.52, H99 1.52, H98 1.63, C84 1.95", "H97": "Ge83 1.52"}, "loewdin_charges_e": {"Si2": -0.22, "Si5": 0.24, "Ge83": 0.63, "H97": -0.02, "mean of all atoms": 0.04}, "gap_eV": {"r²SCAN+rVV10": 1.39, "HSE06-D3(BJ)": 1.84}, "dipole_e_Å": 0.47, "other_bonds_since_the_reactants": "Si5–H98 formed"}, {"state": "the saddle", "is": "a saddle", "energy_eV": -0.2, "lengths_Å": {"Ge83–Si5": 3.01, "H97–Si2": 1.82, "Ge83–H97": 1.81}, "angles_deg": {"H97–Ge83–Si5": 63, "Ge83–H97–Si2": 135}, "imaginary_wavenumber_per_cm": 622, "stiff_vibrations_per_cm": [1427, 1577, 1989, 2111, 2148, 2988, 3064], "bonded_neighbours_Å": {"Si2": "H97 1.82, Si5 2.33, Si4 2.36, Si14 2.37", "Si5": "H98 1.63, Si2 2.33, Si17 2.34, Si3 2.35", "Ge83": "H99 1.56, H98 1.78, H97 1.81, C84 1.98", "H97": "Ge83 1.81, Si2 1.82"}, "loewdin_charges_e": {"Si2": -0.13, "Si5": 0.22, "Ge83": 0.46, "H97": 0.01, "mean of all atoms": 0.04}, "gap_eV": {"r²SCAN+rVV10": 1.59, "HSE06-D3(BJ)": 2.01}, "dipole_e_Å": 0.31, "other_bonds_since_the_reactants": "Si5–H98 formed"}, {"state": "the path's end", "is": "a minimum", "energy_eV": -1.25, "lengths_Å": {"Ge83–Si5": 2.63, "H97–Si2": 1.49, "Ge83–H97": 3.59}, "stiff_vibrations_per_cm": [1426, 1611, 1914, 2143, 2164, 2166, 2987, 3036], "bonded_neighbours_Å": {"Si2": "H97 1.49, Si5 2.34, Si4 2.34, Si14 2.36", "Si5": "H98 1.59, Si2 2.34, Si3 2.34, Si17 2.39, Ge83 2.63", "Ge83": "H99 1.58, H98 1.88, C84 2.01, Si5 2.63", "H97": "Si2 1.49"}, "loewdin_charges_e": {"Si2": 0.15, "Si5": 0.18, "Ge83": 0.2, "H97": -0.04, "mean of all atoms": 0.04}, "gap_eV": {"r²SCAN+rVV10": 1.92, "HSE06-D3(BJ)": 2.38}, "dipole_e_Å": -0.02, "other_bonds_since_the_reactants": "Si5–H98 formed, and Ge83–H98 parted"}]}, "structures": {"about": "Positions in Å of the reacting groups and the atoms that hold them, with the vacuum along +z. The slab is periodic in its plane, so two bonded atoms may be printed a cell apart. The minima and saddles are r²SCAN+rVV10's.", "the path's start": "Si2 3.79 1.11 15.19; Si3 7.68 1.37 14.85; Si4 2.01 2.65 14.87; Si5 5.60 2.46 14.63; Si14 3.86 0.06 13.06; Si17 5.75 4.10 12.95; Ge83 6.08 3.47 17.54; C84 5.07 4.85 18.48; C85 5.58 6.29 18.34; C86 4.53 7.26 18.88; H87 4.86 8.30 18.77; H88 3.58 7.16 18.34; H89 4.33 7.08 19.94; C90 6.91 6.49 19.05; H91 6.82 6.32 20.12; H92 7.69 5.82 18.66; H93 7.27 7.52 18.91; H94 5.72 6.50 17.28; H95 4.04 4.76 18.12; H96 5.06 4.54 19.53; H97 5.60 2.06 17.85; H98 5.71 3.65 15.96; H99 7.59 3.59 17.57", "the saddle": "Si2 3.83 1.21 15.04; Si3 7.69 1.37 14.86; Si4 1.99 2.68 14.87; Si5 5.69 2.58 14.70; Si14 3.84 0.00 13.01; Si17 5.77 4.13 12.95; Ge83 5.17 2.84 17.65; C84 4.72 4.57 18.50; C85 5.67 5.75 18.30; C86 5.04 7.03 18.85; H87 5.69 7.89 18.69; H88 4.08 7.23 18.37; H89 4.86 6.94 19.93; C90 7.04 5.52 18.93; H91 6.94 5.36 20.01; H92 7.54 4.65 18.50; H93 7.69 6.39 18.78; H94 5.81 5.89 17.23; H95 3.71 4.82 18.16; H96 4.64 4.33 19.57; H97 4.28 1.53 16.78; H98 5.66 3.48 16.06; H99 6.63 2.49 18.04", "the path's end": "Si2 3.82 1.36 14.90; Si3 7.71 1.36 14.90; Si4 1.92 2.72 14.88; Si5 5.76 2.67 14.92; Si14 3.84 0.01 12.97; Si17 5.77 4.06 12.98; Ge83 5.95 2.98 17.52; C84 4.85 4.47 18.32; C85 5.40 5.90 18.37; C86 4.32 6.87 18.83; H87 4.69 7.90 18.84; H88 3.44 6.83 18.19; H89 4.00 6.63 19.85; C90 6.63 6.01 19.27; H91 6.37 5.75 20.30; H92 7.43 5.34 18.94; H93 7.02 7.03 19.27; H94 5.71 6.18 17.35; H95 3.88 4.45 17.80; H96 4.64 4.12 19.34; H97 3.82 0.47 16.10; H98 5.86 3.92 15.90; H99 7.38 3.64 17.50"}, "notes_on_the_results": {"doubts": ["At the path's end one of a fragment's own H atoms bridges to its site. The equation's product has no such bridge, and the way on to it wasn't calculated.", "By the path's end, Si5–H98 formed, and Ge83–H98 parted too. The equation doesn't show that, and the energies include it."]}, "run_times": ["relaxations with the learned potential PET-MAD and D3(BJ) (82 atoms): 29 s on 8 vCPUs (AMD EPYC).", "search for the step's paths with the learned potential PET-MAD and D3(BJ) (99 atoms): 1,535 s on 16 vCPUs (AMD EPYC).", "r²SCAN+rVV10 relaxation in our DFT code, with the learned potential PET-MAD choosing the steps, 7 runs (82 to 99 atoms): 39 to 194 s each on 16 vCPUs (AMD EPYC, Intel Xeon).", "r²SCAN+rVV10 single point in our DFT code, with a search for lower electronic states, 10 runs (82 to 99 atoms): 81 to 268 s each on 16 vCPUs (AMD EPYC, Intel Xeon).", "r²SCAN+rVV10 relaxation of a molecule in our DFT code, with the learned potential PET-MAD choosing the steps (17 atoms): 28 s on 8 vCPUs (AMD EPYC).", "r²SCAN+rVV10 single point of a molecule in our DFT code, with a search for lower electronic states (17 atoms): 31 s on 8 vCPUs (AMD EPYC).", "r²SCAN+rVV10 search for saddles and their ends in our DFT code, with the learned potential PET-MAD choosing the steps (99 atoms): 1,095 s on 16 vCPUs (AMD EPYC).", "rev-vdW-DF2 single point of a molecule in our DFT code, with a search for lower electronic states (17 atoms): 20 s on 8 vCPUs (AMD EPYC).", "RPBE single point of a molecule in our DFT code, with a search for lower electronic states (17 atoms): 12 s on 8 vCPUs (AMD EPYC).", "HSE06-D3(BJ) single point of a molecule in our DFT code, with a search for lower electronic states (17 atoms): 27 s on 8 vCPUs (AMD EPYC).", "rev-vdW-DF2 single point in our DFT code, with a search for lower electronic states, 2 runs (82 to 99 atoms): 45 to 80 s each on 16 vCPUs (AMD EPYC).", "RPBE single point in our DFT code, with a search for lower electronic states, 2 runs (82 to 99 atoms): 38 to 60 s each on 16 vCPUs (AMD EPYC).", "HSE06-D3(BJ) single point in our DFT code, with a search for lower electronic states, 2 runs (82 to 99 atoms): 13 to 15 s each on one H200.", "rev-vdW-DF2 single points on 3 structures in our DFT code, with a search for lower electronic states (99 atoms): 279 s on 16 vCPUs (AMD EPYC).", "RPBE single points on 3 structures in our DFT code, with a search for lower electronic states (99 atoms): 241 s on 16 vCPUs (AMD EPYC).", "HSE06-D3(BJ) single points on 3 structures in our DFT code, with a search for lower electronic states (99 atoms): 42 s on one H200.", "r²SCAN+rVV10 force constants by finite differences in our DFT code, 4 runs (82 to 99 atoms): 237 to 1,202 s each on 16 vCPUs (AMD EPYC).", "r²SCAN+rVV10 force constants by finite differences in our DFT code (17 atoms): 189 s on 8 vCPUs (AMD EPYC).", "search for the lowest product with the learned potential PET-MAD and D3(BJ) (99 atoms): 505 s on 16 vCPUs (AMD EPYC).", "ωB97M-V single point in our DFT code, with a search for lower electronic states (99 atoms): 37 s on one H200.", "single points of a molecule or a capped cluster in HSE06-D3(BJ), ωB97M-V, r²SCAN+rVV10, in a triple-zeta basis, in our DFT code, 5 runs (17 to 35 atoms): 7 to 75 s each on 8 vCPUs (AMD EPYC).", "CCSD(T) of a molecule or a capped cluster in a triple-zeta basis, with MP2 in a quadruple-zeta one, in our DFT code (18 atoms): 57 s on 16 vCPUs (AMD EPYC).", "CCSD(T) of a molecule or a capped cluster in a triple-zeta basis, with MP2 in a quadruple-zeta one, in our DFT code (17 atoms): 113 s on 8 vCPUs (AMD EPYC).", "CCSD(T) of a molecule or a capped cluster in a triple-zeta basis, with MP2 in a quadruple-zeta one, in our DFT code, 3 runs (35 atoms): 342 to 474 s each on 32 vCPUs (AMD EPYC, Intel Xeon)."]}